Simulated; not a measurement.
{"formula": "V2Ni", "space_group": "P4_2/mnm", "property": "electric field gradients and quadrupole couplings", "method": {"name": "r²SCAN", "program": "our DFT code", "known_error": "In our tests on 74 crystals, none a known magnet or with a U, 83 quadrupole couplings lay typically 10% from the measured ones, but small ones can be far off, and in four salts with nearly degenerate d orbitals Fe's Mössbauer splittings were mostly 1.6 to 3 times too large."}, "notes": ["The gradients are for atoms at rest. Vzz is the tensor's principal value of largest size. A coupling is the size of eQVzz/h, for the isotope's tabulated quadrupole moment Q (Stone, IAEA, INDC(NDS)-0833, 2021). A site's number counts its element's sites in the structure's order.", "The gradients are those of the magnetic state, whose order, uneven filling of the orbitals or slight distortion can give a site a gradient or an asymmetry that the structure's symmetry forbids. Where it makes a site's atoms differ, the largest is given. An NQR line leaves out the hyperfine field of that order, which would split it."], "caution": "Some of these results are doubtful; see the notes after them.", "values": {"sites": {"V1": {"Vzz_1e21_V_per_m2": -0.73, "asymmetry": 0.56, "Vzz_axis": "along c", "isotope": "51V", "quadrupole_coupling_size_MHz": 0.918, "highest_NQR_line_MHz": 0.19}, "V2": {"Vzz_1e21_V_per_m2": 2.34, "asymmetry": 0.27, "Vzz_axis": "at right angles to c (towards a neighbouring V)", "isotope": "51V", "quadrupole_coupling_size_MHz": 2.94, "highest_NQR_line_MHz": 0.626}, "V3": {"Vzz_1e21_V_per_m2": 3.55, "asymmetry": 0.05, "Vzz_axis": "towards a neighbouring V", "isotope": "51V", "quadrupole_coupling_size_MHz": 4.46, "highest_NQR_line_MHz": 0.956}, "Ni1": {"Vzz_1e21_V_per_m2": -2.37, "asymmetry": 0.13, "isotope": "61Ni", "quadrupole_coupling_size_MHz": 9.29, "highest_NQR_line_MHz": 4.66}, "Ni2": {"Vzz_1e21_V_per_m2": -0.98, "asymmetry": 0.71, "isotope": "61Ni", "quadrupole_coupling_size_MHz": 3.83, "highest_NQR_line_MHz": 2.07}}}, "structure": {"cell": {"a": 8.917, "c": 4.597}, "sites": [["V", "4f", 0.3921, 0.3921, 0], ["V", "8i", 0.1242, 0.4633, 0], ["V", "8j", 0.1787, 0.1787, 0.2545], ["Ni", "2a", 0, 0, 0], ["Ni", "8i", 0.068, 0.7408, 0]], "relaxed_in": "r²SCAN", "starting_structure": "a calculated one from the Open Quantum Materials Database"}, "ground_state": {"method": "r²SCAN", "program": "our DFT code", "energy_above_hull_meV_per_atom": 2, "magnetic_order": "ferrimagnetic", "kind_of_order_is_decided_in_this_method": false}, "notes_on_the_results": {"notes": ["By Löwdin's projections, V1's d orbitals hold 4.01 electrons, and dxy + dx²−y² − (dxz + dyz)/2 − dz² is +0.14, with z along the axis of Vzz; V2's d orbitals hold 4.03 electrons, and dxy + dx²−y² − (dxz + dyz)/2 − dz² is −0.34, with z along the axis of Vzz; V3's d orbitals hold 4.06 electrons, and dxy + dx²−y² − (dxz + dyz)/2 − dz² is −0.38, with z along the axis of Vzz. These counts move charge from anions to cations, so they compare only between sites with like neighbours, and to about 0.03 electron. A positive imbalance makes Vzz more positive, but uneven p orbitals, which aren't counted, often outweigh it.", "The gradient at Ni1 and Ni2 is less sure than the known error says. In our repeats of gradients over 0.3 × 10²¹ V/m² that passed our other checks, our DFT code's and VASP's sizes differed by over a quarter at 17 of 48 sites of Ni and 12 of 44 of Ir, against 4% of all others.", "At Ni1 and Ni2, a coarser mesh of k-points may change the gradient by up to a quarter, or by 0.04 × 10²¹ V/m² where it is small.", "The remaining notes are on the crystal's structure and ground state.", "The magnetic order is undecided, since the lowest states are too close to rank with confidence. DFT often gives a metal weak moments that the real one lacks, so this one's may not be real."]}, "run_times": {"this_property": ["Our DFT code, r²SCAN single point with electric field gradients, 2 runs (30 atoms, spin-polarised): 3.0 min (160 k-points) and 5.6 min (256 k-points) on 16 vCPUs (Intel Xeon).", "Our DFT code, r²SCAN single point (30 atoms, 256 k-points, spin-polarised): 4.9 min on 16 vCPUs (Intel Xeon).", "Together these used 3.6 vCPU-hours."]}}